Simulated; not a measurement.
{"formula": "LiNiAsO4", "space_group": "Pnma", "property": "lattice thermal conductivity", "of": {"temperature_K": 600}, "method": {"name": "the phonons' Boltzmann equation with three-phonon, four-phonon and isotope scattering but none by spins, and wave-like tunnelling between branches, on forces from r²SCAN+U", "program": "The DFT code, phono3py 4.13 and FourPhonon 1.3, with our own scripts for the force constants", "known_error": "In our tests near 300 K, some in PBEsol, crystals that were too anharmonic for this method or had imaginary modes came out at 0.3 to 4 times the measured value."}, "notes": ["The crystal is taken as perfectly ordered, and any mixing of its elements on one kind of site, as in a solid solution, would usually lower the conductivity, and greatly if their masses differ widely.", "The forces are those of the antiferromagnetic state that was calculated, at 0 K. Heat that the spins carry is left out, and so is their scattering of phonons. That scattering would lower the lattice's part, above all where the spins are disordered. In our test at 300 K, MnF₂, MnO and MnTe, and NiO and Fe₂O₃ with a U, came out at 0.7 to 1.4 times their measured conductivities, but Cr₂O₃ at 3.4 times.", "An element's sites are numbered in the order in which the structure lists them.", "Wavevectors q are in the reciprocal axes of the conventional cell.", "The remaining notes are on the crystal's structure and ground state.", "In our tests on oxides of divalent Mn or Ni, the gap in r²SCAN with a U was mostly too narrow, by up to 1.8 eV.", "r²SCAN+U can choose the wrong magnetic order, or give one to a crystal that really has none."], "caution": "Some of these results are doubtful; see the notes after them.", "structure": {"cell": {"a": 10.294, "b": 5.909, "c": 4.861}, "sites": [["Li", "4a", 0, 0, 0], ["Ni", "4c", 0.2283, 0.25, 0.4926], ["As", "4c", 0.4065, 0.25, 0.9336], ["O", "4c", 0.0574, 0.25, 0.7058], ["O", "4c", 0.4043, 0.25, 0.2781], ["O", "8d", 0.1691, 0.5284, 0.273]], "relaxed_in": "r²SCAN+U (U = 2.4 eV on Ni)", "starting_structure": "a calculated one from the Materials Project"}, "values": {"conductivity_W_per_m_K": null}, "ground_state": {"method": "r²SCAN+U", "program": "dft", "energy_above_hull_meV_per_atom": 5, "magnetic_order": "antiferromagnetic"}, "notes_on_the_results": {"notes": ["The conductivity isn't settled, since at 600 K the calculated widths of its phonons are on average 10.8% of their frequencies, and we trust this perturbation theory only up to 8%. Without four-phonon scattering, whose calculated rates are unsure once they are so high, the mean width would be 6.8%. The fitted force constants give no imaginary phonon.", "The solution itself came to 2.39 W/(m K), as a mean over directions. That and the figures below may be far off, and count as no values. In our tests, crystals that were too anharmonic mostly came out at 0.4 to 0.9 times their measured conductivities, but CuI at 4 times. The force constants were fitted to the forces in 50 randomly displaced supercells, with Born charges found by perturbation theory with PBEsol+U, on the crystal as relaxed in that, with a U of 6.2 eV on Ni.", "By direction, the solution came to 2.01 W/(m K) along a, 2.77 along b and 2.41 along c.", "The heat capacity is 3.58 MJ/(m³ K). In displacements as large as classical thermal motion's, the cubic forces are 22% of the harmonic ones. The strongest bonds set that figure, which says little of a loosely held atom. Over all the modes, most of which carry little heat, the phonons' widths are on average 10.8% of their frequencies, and would be 6.8% without four-phonon scattering. Four-phonon collisions make 15% of the scattering of those that carry the heat.", "Half of the heat is carried by phonons below 66 cm⁻¹, and nine tenths below 141, in a spectrum that reaches 901 and whose widest gap runs from 558 to 754. Half is carried by free paths of over 11 nm, in modes that hold 0.59% of the heat capacity. Half is carried by phonons that are faster than 3.4 km/s, and half by those that live longer than 3.1 ps. These medians follow whichever modes still carry the heat, so more scattering can raise them.", "By frequency, 32% of the heat is carried below 50 cm⁻¹, and from there, in steps of 25 cm⁻¹, the shares are 22, 21, 11, 5, 2, 1, 1 and 0%, with 5% above 250. By branch, counted from the lowest at each wavevector, the first 6 carry 21, 39, 15, 6, 6 and 1%, and the other 78 together 12%.", "These are the 8 modes with the largest shares of the heat on this mesh of 189 wavevectors, each with its number of equivalent wavevectors, its frequency, speed and lifetime, and their joint share: branch 2 at q = (0, 1/7, 1/9), ×4, 44 cm⁻¹, 3.9 km/s, 17 ps, 6.1%; branch 2 at q = (1/3, 1/7, 1/9), ×8, 59 cm⁻¹, 3.7 km/s, 6.6 ps, 4.6%; branch 2 at q = (1/3, 0, 1/9), ×4, 50 cm⁻¹, 3.6 km/s, 11 ps, 4.3%; branch 2 at q = (0, 1/7, 0), ×2, 30 cm⁻¹, 3.6 km/s, 22 ps, 3.9%; branch 3 at q = (0, 1/7, 0), ×2, 49 cm⁻¹, 5.9 km/s, 7.1 ps, 3.3%; branch 3 at q = (0, 0, 1/9), ×2, 52 cm⁻¹, 6.6 km/s, 5.6 ps, 3.0%; branch 2 at q = (1/3, 0, 0), ×2, 39 cm⁻¹, 3.4 km/s, 11 ps, 2.6%; branch 1 at q = (1/3, 1/7, 1/9), ×8, 52 cm⁻¹, 3.3 km/s, 4.2 ps, 2.3%. The modes nearest Γ also stand for the longer waves that the mesh misses, so their shares, and those of the lowest frequencies, depend on the mesh. The four-phonon rates are sampled at random, so the lifetime and share of a mode that is scattered mostly that way can be far off.", "It would be 15% higher without four-phonon scattering, the same with one isotope of each element, and the same by relaxation times. Tunnelling between modes gives 26% of it, or 0.62 W/(m K), which is left out of the shares of the heat above. Our own correction for the longest sound waves, which phono3py's mesh samples poorly, gives 12% of the conductivity. In grains of 100 nm, whose walls scatter every phonon, it is 2.09 W/(m K), or 87% as much. That includes 0.62 W/(m K) of tunnelling, which was calculated again with the walls' scattering added to the modes' widths. Of the heat in those grains, tunnelling aside, half is carried below 76 cm⁻¹ and nine tenths below 156, and the lowest three branches carry 70%. With tunnelling, the conductivity within such a grain is 1.79 W/(m K) along a, 2.38 along b and 2.09 along c. Tunnelling isn't calculated again for the mean values without four-phonon scattering and with one isotope of each element, but is held at 0.62 W/(m K).", "By the fitted force constants, the lowest optical mode at Γ is 95 cm⁻¹, moving the atoms mostly along b, with 43% of its kinetic energy on As, 28% on O (15% on O3), 15% on Li and 13% on Ni; and the lowest mode of the waves that double the cell, at q = (1/2, 0, 0), is 56 cm⁻¹, moving the atoms mostly along c, with 36% of its kinetic energy on As, 31% on O (17% on O3) and 31% on Ni. A mode can be low because its atoms are heavy, so these shares needn't show which atom is held most loosely.", "At 600 K its phonons are strongly damped. Heat then also shifts their frequencies, which is left out, and can change the value by a third or more.", "A separate calculation of its harmonic spectrum, by frozen waves, found no imaginary mode at its own wavevectors."]}, "run_times": {"this_property": ["Drawing of randomly displaced supercells: 2 s on 4 vCPUs (Intel Xeon).", "r²SCAN+U single point, 54 runs (spin-polarised): from 19 s (112 atoms, 2 k-points) to 81 s (112 atoms, 2×2×2 k-mesh) on 16 vCPUs (AMD EPYC), summing to 35 min.", "PBEsol+U single point (28 atoms, 36 k-points, spin-polarised): 29 s on 4 vCPUs (AMD EPYC).", "PBEsol+U single point (28 atoms, 144 k-points, spin-polarised): 26 s on 16 vCPUs (AMD EPYC).", "PBEsol+U relaxation (28 atoms, 36 k-points, spin-polarised, 5 steps): 18 s on 16 vCPUs (AMD EPYC).", "PBEsol+U single point with band energies, 2 runs (28 atoms, 144 k-points, spin-polarised): 25 s (bands at 11 k-points) and 45 s (bands at 73 k-points) on 16 vCPUs (AMD EPYC).", "PBEsol+U DFPT permittivity and Born charges with their ground state (28 atoms, 36 k-points, further k-points of its own for the field's response, spin-polarised): 90 s on 16 vCPUs (AMD EPYC).", "phono3py and FourPhonon, phonon Boltzmann transport with three-phonon scattering and randomly sampled four-phonon processes, after a fit of force constants to given forces (28 atoms, 189 three-phonon q-points): 5.9 min on 16 vCPUs (Intel Xeon).", "Together these used 12 vCPU-hours."]}}